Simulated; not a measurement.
{"formula": "Al3O3(PO4)", "space_group": "R3m", "property": "electronic permittivity and Born charges", "method": {"name": "HSE06 perturbation theory, with the ions held, on the structure from r²SCAN", "program": "dft", "known_error": "In our tests of HSE06 on 19 crystals without moments, the electronic permittivity was typically 2% from the measured one, and at worst 35% too low."}, "notes": ["The indices and the reflectance, at normal incidence, hold well below the gap and above the vibrations, and the polarisability is by Clausius and Mossotti's relation. A single permittivity is a mean over directions, and the single index and the reflectance follow from the mean electronic permittivity. The principal indices are listed lowest first, and the birefringence is their spread.", "Tensors have x along a and y in the plane of a and b, and a Born tensor is that of the atom at its site's listed position, with a row for each direction of the field. An element's sites are numbered in the structure's order.", "The structure's stability wasn't tested in HSE06.", "The remaining notes are on the crystal's structure and ground state.", "The gap in r²SCAN is typically 20 to 30% too narrow, by our tests."], "structure": {"cell": {"a": 7.701, "c": 6.509}, "sites": [["Al", "9b", 0.1272, 0.8728, 0], ["P", "3a", 0, 0, 0.5832], ["O", "3a", 0, 0, 0.8266], ["O", "9b", 0.2063, 0.7937, 0.7723], ["O", "9b", 0.2245, 0.7755, 0.188]], "relaxed_in": "r²SCAN", "starting_structure": "a calculated one, made by putting other elements into a structure from the Materials Project or the Crystallography Open Database and relaxing it with the learned potential PET-OMat"}, "values": {"electronic_permittivity": 2.74, "refractive_index": 1.65, "principal_refractive_indices": [1.648, 1.657, 1.657], "birefringence": 0.009, "reflectance_below_the_gap": 0.061, "electronic_polarisability_Å3_per_formula_unit": 9.75, "electronic_permittivity_tensor": [[2.75, 0, 0], [0, 2.75, 0], [0, 0, 2.72]], "born_charges_e": [{"site": "Al", "mean": 2.98, "tensor": [[3.11, -0.21, 0.21], [-0.21, 2.87, -0.12], [0.18, -0.11, 2.97]]}, {"site": "P", "mean": 3.77, "tensor": [[3.8, 0, 0], [0, 3.8, 0], [0, 0, 3.71]]}, {"site": "O1", "mean": -1.91, "tensor": [[-1.53, 0, 0], [0, -1.53, 0], [0, 0, -2.66]]}, {"site": "O2", "mean": -1.85, "tensor": [[-1.84, -0.05, 0.31], [-0.05, -1.9, -0.18], [0.36, -0.21, -1.79]]}, {"site": "O3", "mean": -1.75, "tensor": [[-2.2, 0.57, -0.52], [0.57, -1.54, 0.3], [-0.56, 0.32, -1.52]]}]}, "ground_state": {"method": "r²SCAN", "program": "dft", "energy_above_hull_meV_per_atom": 18, "magnetic_order": "none"}, "run_times": {"this_property": ["HSE06 single point (11 atoms, 3×3×3 k-mesh): 7 s on 16 vCPUs (AMD EPYC).", "HSE06 DFPT permittivity and Born charges with their ground state (11 atoms, 3×3×3 k-mesh, further k-points of its own for the field's response): 18 s on 16 vCPUs (AMD EPYC).", "Together these used 6.7 vCPU-minutes."]}}